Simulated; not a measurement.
{"formula": "Ba2Pd3AuGa4", "space_group": "P-4m2", "property": "orbital make-up of the electronic states", "method": {"name": "r²SCAN, with Löwdin's projections of the states", "program": "our DFT code", "known_error": "In our tests on 61 crystals, our DFT code and VASP agreed within 0.05 eV on a centre and 1 point on a share nine times in ten, but another choice of orbitals often changes a share by 10 to 60% of itself, and typically moves a centre by 0.1 eV, or by 0.3 for an early metal's d and 0.7 for a metal's p."}, "notes": ["Our DFT code projects the states on free atoms' orbitals, made orthogonal by Löwdin's method, and our own script averages over energy, so counts and shares are approximate.", "A shell's centre is the mean energy of the middle 80% of its filled states, over all its element's atoms, and its marks are the means around their 10% and 90% points. Its count includes its share of the bonds, so a formally empty shell has one too.", "Energies are from the Fermi level, and states are counted down to −12 eV, or −17 for Ba 5p, Ga 4s and Ga 4p. A shell may have gaps between its marks, so its centre is a mean and needn't be a level. Weight in a distant band can pull a mark far out, and the centre too.", "Densities of states are of both spins, and are converged to about 5%, except beside narrow peaks and in dips. Those at the Fermi level are averaged over about 0.1 eV, so beside a steep edge they take in its tail.", "The rest of the states lies in shells that aren't named, such as most elements' outer s, or in no orbital, as between the atoms. Most metals' empty p shells aren't projected on, so their neighbours' counts and shares take in part of that weight.", "The empty d shell of Ba is projected on for the shares, and not for the counts.", "The d shell of Ba is wide enough to take in part of the neighbours' states, so its weight at the Fermi level can be too high.", "These states are calculated without spin–orbit coupling, which would split Au 5d and Ba 5p."], "structure": {"cell": {"a": 4.574, "c": 10.358}, "sites": [["Ba", "2g", 0, 0.5, 0.2489], ["Pd", "1a", 0, 0, 0], ["Pd", "2g", 0, 0.5, 0.6218], ["Au", "1b", 0.5, 0.5, 0], ["Ga", "1c", 0.5, 0.5, 0.5], ["Ga", "1d", 0, 0, 0.5], ["Ga", "2g", 0, 0.5, 0.8796]], "relaxed_in": "r²SCAN", "starting_structure": "a calculated one from the Alexandria database"}, "values": {"filled_shells": {"Ba 5p": {"electrons_per_atom": 5.9, "centre_eV": -13.43, "lower_mark_eV": -13.6, "upper_mark_eV": -12.3}, "Pd 4d": {"electrons_per_atom": 9.4, "centre_eV": -3.14, "lower_mark_eV": -4.3, "upper_mark_eV": -2.1}, "Au 5d": {"electrons_per_atom": 9.6, "centre_eV": -5.05, "lower_mark_eV": -6.1, "upper_mark_eV": -3.7}, "Ga 4s": {"electrons_per_atom": 1.4, "centre_eV": -6.16, "lower_mark_eV": -8.1, "upper_mark_eV": -1.4}, "Ga 4p": {"electrons_per_atom": 2.2, "centre_eV": -2.67, "lower_mark_eV": -7.1, "upper_mark_eV": -0.3}}, "states_at_the_fermi_level_per_eV_per_atom": 0.52, "mean_states_per_eV_per_atom_in_ranges_from_the_fermi_level": {"−1.5 to 0 eV": 0.43, "−0.3 to 0 eV": 0.53, "0 to 0.3 eV": 0.51, "0 to 1.5 eV": 0.49}, "shares_at_the_fermi_level_percent": {"Ga 4p": 52, "Ba 5d": 21, "Pd 4d": 12, "Ga 4s": 5, "Au 5d": 2, "the rest": 8}, "states_at_the_fermi_level_per_eV_per_atom_of_its_element": {"Ba 5d": 0.55, "Pd 4d": 0.21, "Au 5d": 0.11, "Ga 4s": 0.059, "Ga 4p": 0.66}}, "ground_state": {"method": "r²SCAN", "program": "our DFT code", "energy_above_hull_meV_per_atom": 56, "magnetic_order": "none"}, "notes_on_the_results": {"notes": ["Within 1.5 eV of the Fermi level the density of states, per eV and atom and averaged over about 0.1 eV, is highest (0.62) at +0.40 eV. Within 1.5 eV of the Fermi level it is lowest (0.35) at −0.95 eV."]}, "run_times": {"this_property": ["Our DFT code, r²SCAN single point with density of states, 2 runs (10 atoms, 256 k-points, 1,372-point k-mesh for the density of states): 35 to 38 s each on 16 vCPUs (AMD EPYC).", "Of these, the runs added for the analysis of the shells (methods run: r²SCAN) used 9.3 vCPU-minutes.", "Of these, the runs added for the analysis of the Fermi level (methods run: r²SCAN) used 10 vCPU-minutes.", "A calculation may also rest on runs that weren't added for it."]}}